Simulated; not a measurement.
{"formula": "Co3Al2Si3O12", "space_group": "Ia-3d", "property": "the elastic constants, and the bulk, shear and Young's moduli", "method": {"name": "small strains, starting from the crystal as relaxed in PBE+D3", "program": "our DFT code", "run_in": "PBE+D3", "as_run": ["Our DFT code strained the relaxed crystal, in PBE+D3."], "in_general": "The cell is strained slightly along each independent direction, its atoms are relaxed, and the elastic constants are read from the stresses, in the ground state's own method and magnetic order. The moduli are Hill's means for a dense polycrystal at 0 K. They say how a perfect crystal gives at first, and nothing of when it yields or breaks. Our DFT code, VASP or ABINIT gives the forces and stresses, and our own scripts fit the constants to them. Outside our DFT code they also relax the atoms, and they correct VASP's stress for its cutoff."}, "notes": ["Our DFT code strained the relaxed crystal, in PBE+D3."], "caution": "Some of these results are doubtful; see the notes after them.", "values": {"bulk_modulus_in_GPa": 174, "shear_modulus_in_GPa": 86, "Young's_modulus_in_GPa": 222}, "structure": {"cell": {"a": 11.473}, "sites": [["Co", "24c", 0.125, 0, 0.25], ["Al", "16a", 0, 0, 0], ["Si", "24d", 0.375, 0, 0.25], ["O", "96h", 0.0336, 0.0525, 0.6527]], "relaxed_in": "PBE+D3", "starting_structure": "a measured one from the Crystallography Open Database"}, "notes_on_the_results": {"notes": ["Elastic constants in GPa (atoms relaxed under strains of about 1%): C₁₁ = 293, C₁₂ = 114, C₄₄ = 84.5.", "A polycrystal, by Hill's mean: bulk modulus 174 GPa, shear modulus 86.4 GPa, Young's modulus 222 GPa, Poisson's ratio 0.29."], "on_the_method": {"caveats": ["D3's coefficients change steeply with this crystal's size, which may have given it a false cell, energy, modulus or magnetic order."]}}, "run_times": {"this_calculation": ["Our DFT code, PBE+D3 relaxation in a fixed cell for the elastic constants, 3 runs (80 atoms, 3×3×3 k-mesh, spin-polarised): from 28 s (2 steps) to 2.5 min (6 steps) on 16 vCPUs (AMD EPYC), summing to 4.5 min."]}}